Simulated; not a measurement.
{"formula": "MnFe2(PO4)3", "space_group": "C2/c", "property": "band gap and magnetic moments under pressure", "method": {"name": "r²SCAN+U (U = 1.7 eV on Mn and 2.5 eV on Fe), from cells of slightly less and more volume with the shape and atoms relaxed, at 0 K", "program": "dft", "known_error": "In our tests of r²SCAN on nine mostly stiff crystals without moments, the gap's dE/d ln V was on average 1.0 eV from the measured one and its dE/dP 7 meV per GPa, though a soft crystal's error per GPa can be many times that, and those tests say nothing of a magnet's slopes."}, "notes": ["The remaining notes are on the crystal's structure and ground state.", "In our tests on oxides, the gap in r²SCAN with a U missed measured ones by 0.5 eV on average, and was about as often too wide as too narrow.", "r²SCAN+U can choose the wrong magnetic order, or give one to a crystal that really has none.", "With a U, an order of the d orbitals can distort a crystal far more than it really does."], "caution": "The crystal's structure or ground state is in some doubt; see the notes after the results.", "values": {"gap_slope_with_pressure_meV_per_GPa": 68.4, "gap_slope_with_log_volume_eV": -7.65, "least_direct_gap_slope_with_log_volume_eV": -7.54, "log_moment_slope_with_log_volume": 0.14, "hydrostatic_bulk_modulus_GPa": 112}, "structure": {"cell": {"a": 14.056, "b": 8.585, "c": 8.668, "beta": 124.9}, "sites": [["Mn", "4c", 0.25, 0.25, 0], ["Fe", "8f", 0.1108, 0.2483, 0.1615], ["P", "4e", 0, 0.5459, 0.25], ["P", "8f", 0.1525, 0.092, 0.5342], ["O", "8f", 0.0287, 0.1318, 0.4609], ["O", "8f", 0.0568, 0.4477, 0.1793], ["O", "8f", 0.0965, 0.3467, 0.9091], ["O", "8f", 0.1762, 0.0892, 0.0602], ["O", "8f", 0.1809, 0.1375, 0.3961], ["O", "8f", 0.2299, 0.1651, 0.7311]], "relaxed_in": "r²SCAN+U (U = 1.7 eV on Mn and 2.5 eV on Fe)", "starting_structure": "a calculated one from the Alexandria database"}, "ground_state": {"method": "r²SCAN+U", "program": "dft", "energy_above_hull_meV_per_atom": 50, "band_gap_eV": 0.91, "magnetic_order": "ferrimagnetic", "kind_of_order_is_decided_in_this_method": false}, "notes_on_the_results": {"notes": ["With 2% less and more volume (steps of 0.02 in ln V), and the shape and atoms relaxed, in the same magnetic order, the pressure changes by +2.31 and −2.17 GPa, which is a bulk modulus of 112 GPa. Each 1% of volume changes a by 0.46%, b by 0.11% and c by 0.49%, and the angles too.", "The r²SCAN+U gap changes by +155 meV when squeezed and by −151 meV when stretched, so dE/d ln V is −7.65 eV and dE/dP is 68.4 meV per GPa.", "The least direct gap changes by +153 meV when squeezed and by −149 meV when stretched, so its dE/d ln V is −7.54 eV and its dE/dP is 67.4 meV per GPa.", "The integral of the spin density's size, which is 0.78 μB per atom, changes by −0.27% when squeezed and by +0.31% when stretched, so d ln m/d ln V is 0.14. The net moment doesn't change.", "The remaining notes are on the crystal's structure and ground state.", "The crystal's relaxation began in space group R-3c with 36 atoms in the primitive cell, and didn't keep that symmetry.", "The magnetic order is undecided, since the states that were compared may fill their orbitals differently.", "Against the structure on which the magnetic orders were first compared, the lowest one's relaxation strains the crystal by up to 4.6% and shifts atoms by up to 0.35 Å."]}, "run_times": {"this_property": ["r²SCAN+U relaxation in a fixed cell, 11 runs (72 atoms, 60 k-points, spin-polarised): from 9.5 min (4 steps) to 22 min (6 steps) on 16 vCPUs (Intel Xeon), summing to 2.7 h.", "r²SCAN+U single point, 3 runs (36 atoms, spin-polarised): from 2.4 min (120 k-points) to 3.5 min (5×5×5 k-mesh) on 16 vCPUs (Intel Xeon), summing to 9.3 min.", "r²SCAN+U single point with band energies, 3 runs (36 atoms, bands at 51 k-points, spin-polarised): from 4.5 min to 5.3 min (both of those: 5×5×5 k-mesh) on 16 vCPUs (Intel Xeon), summing to 14 min.", "Together these used 49 vCPU-hours."]}}